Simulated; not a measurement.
{"step": "CH2CH(CH2)O* → CH2CH(CH)O* + H*", "face": "Ir(111)", "about": "Part of a network of reactions for the thermal atomic layer deposition of Ir on itself. The slab was cut from the crystal at rev-vdW-DF2's lattice (a = 3.859 Å), and is 11.1 Å thick, with its lowest 67% of atoms held. In rev-vdW-DF2's tests of this slab with Cl, CO and an adatom, a finer k-mesh than the energies' moved an energy of adsorption by up to 0.02 eV (1.0%), a wider cell (where the site was the same) by 0.05 eV (2.3%), and more held layers by 0.06 eV (2.9%), where the percentages are of those energies' mean size.", "method": "Plane-wave PAW DFT in our DFT code. rev-vdW-DF2 made the structures and vibrations, from starts that learned potentials proposed, and r²SCAN+rVV10, optB88-vdW and RPBE are single points on those structures. optB88-vdW is close kin to rev-vdW-DF2, so their agreement shows little, and RPBE has no dispersion, so it binds large fragments too weakly. A star marks what is adsorbed. Each fragment is alone in its cell on a clean face, where a film that grows is crowded and rough. Energies are electronic, with no zero-point energy unless they say so. The slab is Ir96, with its lowest 64 atoms held, in a cell of 1.03 nm² by 27.5 Å, with a dipole correction. Its k-mesh is 2×2 shifted for structures and 3×3 shifted for energies, which are extrapolated from a Gaussian smearing of 0.2 eV. Each energy had a search for lower electronic states. rev-vdW-DF2's also tested for a magnet, and the other methods have spin only where it found one. Wavenumbers are with the slab held still, so by the reduced mass the stretch of a bond to one of its atoms is too low, by up to about half where that atom is much the lighter. Reactants and products are each at their lowest found, and apart, from runs that aren't among those timed here. Atoms count as bonded within 1.22 times the sum of their covalent radii plus 0.1 Å, and hollows of different stacking aren't told apart.", "search": "The learned potential PET-MAD began 18 scans and 40 guesses with the bonds half made, and refined the lowest, which it also tried at 24 other places. Another learned potential climbed from 32 copies of the lowest tops. DFT tried 3 of the lowest paths, and a lower one may exist. Moves between sites and conformers are taken to be faster than the step. One calculator jumped between all these structures, which is the likely cause of any warning on its trajectory's energy.", "known_errors": ["Against 15 barriers of small molecules on Ru, Rh, Ir and NiAl, derived from measurements (three are those of functionals that match molecular beams, one of them RPBE), the mean absolute error was 0.41 eV (46% of the mean size) in rev-vdW-DF2, 0.50 (55%) in r²SCAN+rVV10, 0.35 (39%) in optB88-vdW and 0.16 (18%) in RPBE. On average rev-vdW-DF2 put the 7 from the gas 0.56 eV (77%) too low, the 5 splittings on the surface 0.29 eV (31%) too low and the 3 recombinations 0.28 eV (22%) too high. In rev-vdW-DF2, 29 differences between them of over 0.2 eV (0.87 on average) were 58% off, and 86% had the right sign. So rev-vdW-DF2 missed our pass mark (0.2 eV and 25%, with differences under 50% off and 85% right in sign). RPBE met it. Trends between faces are barely tested. No measured case had a halogen, a precursor or a large ligand, or was on Mo or a silicide.", "A random 162 steps were searched again on PET-MAD alone, about three times as hard and from another seed. In rev-vdW-DF2 its top was over 0.1 eV lower (about 14% of a typical barrier) in 24, and that much higher in 11. Only 10 of the lower ones were converged saddles that lead to the products, and those were at most 0.5 eV lower.", "As a test of the program alone, VASP made r²SCAN+rVV10 single points on the same structures for 1099 steps of smaller fragments without spin. Its barriers differed from our DFT code's by a mean 0.004 eV (0.6% of their mean size), and by at most 0.03."], "outcome": "The top is a saddle that was converged on DFT's forces, with a negative curvature along its mode. DFT relaxations from its two sides gave the structures before and after it. Those could stop at 0.05 eV/Å, so either may be a shelf and no true minimum.", "top_above_the_reactants_eV": {"rev-vdW-DF2": 0.83, "r²SCAN+rVV10": 0.8, "optB88-vdW": 0.91, "RPBE": 0.91, "range": "0.11 eV, 13% of their mean size (0.11 eV without RPBE)"}, "reaction_energy_eV": {"rev-vdW-DF2": 0.49, "r²SCAN+rVV10": 0.43, "optB88-vdW": 0.52, "RPBE": 0.51, "range": "0.09 eV, 18% of their mean size (0.09 eV without RPBE)", "signs": "agree"}, "rates": {"about": "By transition-state theory, at kT/h over the highest in free energy of the top and the two sides, with no tunnelling, diffusion or count of equivalent paths. Where two fragments meet, a constant is per site, and is to be multiplied by both coverages. The adsorbate's atoms vibrate harmonically on a rigid slab, with imaginary modes and those under 50 cm⁻¹ raised to that, which understates the entropy of what is loosely bound.", "°C": [200, 300, 400], "forward": {"rev-vdW-DF2_zero_point_change_to_the_top_eV": -0.15, "rev-vdW-DF2_prefactor_over_the_top_at_300_°C_per_s": "6.6e+12", "log10_rate_constant_per_s": {"rev-vdW-DF2": [5.5, 6.8, 7.8], "r²SCAN+rVV10": [5.9, 7.1, 8.0], "optB88-vdW": [4.6, 6.1, 7.2], "RPBE": [4.7, 6.1, 7.2], "range": [1.3, 1.0, 0.8], "range_without_RPBE": [1.3, 1.0, 0.8]}}, "backward": {"rev-vdW-DF2_zero_point_change_to_the_top_eV": 0.0, "rev-vdW-DF2_prefactor_over_the_top_at_300_°C_per_s": "2.5e+12", "log10_rate_constant_per_s": {"rev-vdW-DF2": [8.8, 9.4, 9.9], "r²SCAN+rVV10": [8.6, 9.2, 9.7], "optB88-vdW": [8.3, 9.0, 9.5], "RPBE": [8.2, 9.0, 9.5], "range": [0.6, 0.4, 0.4], "range_without_RPBE": [0.5, 0.4, 0.4]}}}, "in_rev-vdW-DF2": {"apart": {"CH2CH(CH2)O*": "C to 1 Ir (×2); O to 1 Ir", "CH2CH(CH)O*": "C to 1 Ir (×2); O to 1 Ir", "H*": "H to 1 Ir"}, "along_the_path": {"before": {"eV_against_the_top_on_the_structures_mesh": -0.8, "parting_C1–H2_Å": 1.1, "bonded": "C to 1 Ir (×2); O to 1 Ir"}, "top": {"eV_against_the_top_on_the_structures_mesh": 0.0, "parting_C1–H2_Å": 1.61, "bonded": "C to 2 Ir; H to 1 Ir; C to 1 Ir; O to 1 Ir"}, "after": {"eV_against_the_top_on_the_structures_mesh": -0.31, "parting_C1–H2_Å": 2.44, "bonded": "C to 2 Ir; H to 1 Ir; C to 1 Ir; O to 1 Ir"}}, "at_the_top": {"bonds_to_the_slab_Å": {"C1–Ir(s)": [2.03, 2.31], "H2–Ir(s)": [1.65], "C6–Ir(s)": [2.15], "O9–Ir(s)": [1.97]}, "own_bonds_Å": {"C1–H3": 1.1, "C1–C4": 1.55, "C4–H5": 1.11, "C4–C6": 1.55, "C6–H7": 1.1, "C6–H8": 1.1, "C4–O9": 1.4}, "bader_charge_e": -0.58, "bader_charges_e": {"C1": -0.22, "H2": 0.0, "H3": 0.06, "C4": 0.54, "H5": 0.02, "C6": -0.12, "H7": 0.02, "H8": 0.03, "O9": -0.91}, "work_function_eV": {"clean": 5.75, "with_it": 5.18}, "d_band_centre_of_the_bonded_atoms_when_clean_eV": -2.13, "largest_move_of_a_slab_atom_Å": 0.23, "wavenumbers_cm-1": "798i 159 166 214 372 419 441 495 552 557 688 722 832 892 948 969 1060 1089 1154 1215 1261 1370 1942 2845 2933 2980 2997", "structure_Å": "C1 0.00 0.00 1.78; H2 -1.61 -0.02 1.87; H3 0.05 0.87 2.45; C4 0.35 -1.35 2.46; H5 0.18 -1.28 3.56; C6 1.83 -1.76 2.22; H7 2.52 -0.99 2.60; H8 2.00 -2.71 2.75; O9 -0.49 -2.36 1.98; Ir(s) 1.00 0.21 0.02; Ir(s) -1.70 0.15 0.22; Ir(s) 2.33 -2.18 0.17; Ir(s) -0.43 -2.32 0.01"}}, "run_times": ["a search for a fragment's poses with the learned potential PET-MAD (105 atoms): 765 s on 16 vCPUs (AMD EPYC).", "a search for a step's saddles with the learned potential PET-MAD (105 atoms): 1,934 s on 16 vCPUs (AMD EPYC).", "rev-vdW-DF2 search for a saddle and its ends in our DFT code, with the learned potential PET-MAD choosing the steps (105 atoms): 1,577 s on 16 vCPUs (AMD EPYC).", "rev-vdW-DF2 relaxation of a slab in our DFT code (96 atoms): 58 s on 16 vCPUs (AMD EPYC).", "rev-vdW-DF2 single point on a slab in our DFT code, with a search for lower electronic states, 3 runs (96 to 105 atoms): 30 to 699 s each on 16 vCPUs (AMD EPYC).", "r²SCAN+rVV10 single point on a slab in our DFT code, with a search for lower electronic states, 2 runs (96 to 105 atoms): 206 to 334 s each on 16 vCPUs (AMD EPYC).", "optB88-vdW single point on a slab in our DFT code, with a search for lower electronic states, 2 runs (96 to 105 atoms): 52 to 108 s each on 16 vCPUs (AMD EPYC).", "RPBE single point on a slab in our DFT code, with a search for lower electronic states, 2 runs (96 to 105 atoms): 39 to 113 s each on 16 vCPUs (AMD EPYC).", "searches for saddles and their ends with a learned potential, and not DFT (105 atoms): 16 s on one shared H100.", "rev-vdW-DF2 force constants of an adsorbate by finite differences in our DFT code, 2 runs (105 atoms): 871 to 1,000 s each on 16 vCPUs (AMD EPYC)."]}